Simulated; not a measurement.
{"formula": "Sc5HfC4", "space_group": "C2/m", "property": "plasma frequency and Fermi velocity", "method": {"name": "r²SCAN", "program": "The DFT code and BoltzTraP2 26.3.1", "known_error": "In our tests on 28 metals, its plasma frequencies missed the measured ones by 13% in the median and were mostly too high, most of all in the magnets Fe and FeSn, at 1.7 and 2.6 times the measured."}, "notes": ["BoltzTraP2 interpolated the bands from 1101 irreducible k-points. The sums over the Fermi surface are at 300 K, without spin–orbit coupling. The plasma frequency is Drude's, unscreened. All electrons are taken to have one mean free path λ, which isn't calculated. Correlations that make electrons heavier are left out.", "These are the figures of the magnetic order that is given, and can change much with that order.", "The remaining notes are on the crystal's structure and ground state.", "r²SCAN can give a metal moments that are too large, or that the real one lacks, and can choose the wrong order."], "structure": {"cell": {"a": 14.425, "b": 3.318, "c": 6.661, "beta": 102.85}, "sites": [["Sc", "2a", 0, 0, 0], ["Sc", "4i", 0.3327, 0, 0.6442], ["Sc", "4i", 0.3413, 0, 0.1918], ["Hf", "2c", 0, 0, 0.5], ["C", "4i", 0.1667, 0, 0.587], ["C", "4i", 0.4993, 0, 0.752]], "relaxed_in": "r²SCAN", "starting_structure": "a calculated one from the Alexandria database"}, "values": {"plasma_frequency_eV": 1.85, "rms_fermi_velocity_1e5_m_per_s": 3.21, "resistivity_times_mean_free_path_1e-16_ohm_m2": 53.9, "lowest_plasma_frequency_eV": 1.09, "highest_plasma_frequency_eV": 2.23, "resistivity_times_mean_free_path_along_best_axis_1e-16_ohm_m2": 38.8, "resistivity_times_mean_free_path_along_worst_axis_1e-16_ohm_m2": 107, "spin_polarisation_of_current_percent": 8}, "ground_state": {"method": "r²SCAN", "program": "dft", "energy_above_hull_meV_per_atom": 20, "magnetic_order": "ferromagnetic", "kind_of_order_is_decided_in_this_method": false}, "notes_on_the_results": {"notes": ["The plasma frequency is 2.23 eV along b, 2.02 at 11° from c and 1.09 at 11° from the normal to the bc plane, with a root mean square of 1.85.", "The resistivity times λ is 38.8 × 10⁻¹⁶ Ω m² along b, 48.7 at 16° from c and 107 at 16° from the normal to the bc plane, with a harmonic mean of 53.9.", "The mean plasma frequency is 1.36 eV for the majority spin and 1.26 eV for the minority spin, which add in squares. In these sums the two spins have 0.06 and 0.13 states per eV and atom, with root-mean-square velocities of 4.16 and 2.65 × 10⁵ m/s. With one relaxation time, the current's spin polarisation is 8%, in favour of the majority spin."]}, "run_times": {"this_property": ["r²SCAN single point with band energies, 5 runs (10 atoms, 648 k-points, spin-polarised): from 28 s (bands at 157 k-points) to 55 s (bands at 1,101 k-points) on 16 vCPUs (AMD EPYC), summing to 3.0 min.", "BoltzTraP2, band interpolation and Boltzmann transport, 3 runs (10 atoms, 9 bands): from 4 s (157 irreducible k-points) to 9 s (1,101 irreducible k-points) on 4 vCPUs (AMD EPYC), summing to 18 s.", "Together these used 49 vCPU-minutes."]}}